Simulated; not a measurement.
{"material": "amorphous SiO₂/largely crystalline HfO₂ with an oxide layer of 75% Pb and 25% Sm", "family": "dipole layers between amorphous silica and largely crystalline hafnia", "design": {"dopant": "Pb", "codopant": "Sm", "share": 25}, "added_cations_1e14_per_cm2": {"Pb": 5.44, "Sm": 1.81}, "method": "Learned potentials made this structure. NEP89 quenched the two films, and PET-MAD relaxed them, and then, with every mass set to 25 u, melted the middle of the stack at 5000 K, held it at 3200 K for 4.5 ps, cooled it to 1400 K in 9 ps and then to 100 K, and relaxed it. r²SCAN in our DFT code at 500 eV (PAW, Γ point, dipole correction) then relaxed it for up to 12 steps, towards 0.12 eV/Å. Atoms tagged 0 stayed where the potentials put them, and those tagged 2 moved as one body. The undoped stacks' and crystalline oxides' values were calculated beforehand in our DFT code, with the same PAW files. A threshold shift is the vacuum step of a blank, which is the same stack with a layer of HfO₂, less this stack's. The learned potential is poor for open 4f shells, so it melted Y in place of Sm, and only the DFT relaxation tells the two apart. There Sm is trivalent, with its 4f electrons held in the core, so their levels are left out of the gap.", "check_against_measurements": {"summary": "This method missed its check against measured shifts twice. At first, against the stack with no layer, only three of La, Al, Y, Mg and Sc had the right sign, where four were asked. The blank was brought in after that, and Ti, Ta, Sr and three lanthanides were tried, the last with Y standing in for them in the melt. Differences between layers were then 0.32 V off (root mean square), where 0.25 was allowed and predicting no change gives 0.44. Against the blank, ten of the 11 shifts were too negative, and two of the three measured as positive weren't reproduced. The most negative shift was about twice the largest reported for it, and for the four new elements with negative measured shifts, differences were no better than predicting none. So the check supports a large change's direction, and not its size. Most measured doses are unknown, and two values are inferred from abstracts. The other elements, and the gap, thickness and energy, are unchecked.", "properties": {"threshold shift": {"bar": "missed, with differences between layers 0.32 V off, where 0.25 was allowed and predicting no change gives 0.44, and two of three measured positive shifts not reproduced", "least_change_taken_as_resolved": "0.75 V"}}}, "limits": "There is no silicon channel, gate metal or fixed charge, and the layer was put at the interface by hand. The potentials have no explicit long-range electrostatics. PET-MAD's energies favour large dipoles more than r²SCAN's do, so it probably exaggerates differences between layers. The slab's free faces can set its gap. The melt's height is fixed by an assumed volume for each oxide, which the added thickness mostly repeats.", "caution": "Some of these results are doubtful; see the notes after them.", "zero_of_the_shifts": "The blank only adds HfO₂ to HfO₂, which should shift nothing, yet its vacuum step lies 0.26 ± 0.05 V from that of the stack with no layer, for an unknown cause. So the zero of these shifts is unsure by about that much, and those from the blank were mostly more negative than the measured ones.", "cells": 126, "threshold_shift_V": {"mean": -0.701, "standard_error": 0.072}, "added_thickness_angstrom": {"mean": 3.064, "standard_error": 0.028}, "slab_gap_r2SCAN_plus_HSE06_opening_eV": {"mean": 4.024, "standard_error": 0.044}, "energy_per_cation_from_crystalline_oxide_eV": {"mean": -0.388, "standard_error": 0.03}, "single_cells_shifts_V": [0.21, -1.54, -0.54, -1.46, -0.65, -0.18, -0.09, -0.58, -1.46, -1.98, -0.46, -1.09, -1.46, 0.11, -0.87, -0.07, -0.98, -0.78, -2.18, -1.27, -1.96, -1.05, 0.39, 0.14, -0.54, 0.37, -1.56, -0.73, -0.48, 1.25, 0.13, -2.89, -1.49, -0.85, -0.15, -0.57, 0.28, -1.67, -0.91, 0.45, 0.05, -0.11, -1.56, -0.53, -0.83, -0.49, -1.26, 0.5, -0.99, -1.51, 0.73, -0.4, -1.84, -0.95, 0.37, 0.11, -1.36, -1.33, -0.62, -1.45, 0.3, -1.13, -0.85, -1.29, -1.39, -1.3, -0.22, -0.73, -0.67, -0.66, -0.34, 0.11, -0.09, -0.05, -0.97, -2.07, -1.01, -1.2, -1.41, -0.66, 1.84, -1.29, -1.02, -0.26, -0.94, -0.41, 0.69, -1.52, -1.86, -1.26, -0.45, -0.64, 0.5, 0.5, -0.71, -1.78, -1.56, -1.16, -2.36, -0.92, -0.3, -1.0, -0.05, -0.16, -1.39, 0.44, -2.1, -1.37, -0.08, -0.91, -1.15, -0.88, 0.03, -2.56, -1.01, -0.41, 0.76, -0.66, -0.17, -0.26, 0.53, -0.49, -1.27, -0.49, -0.07, -0.49], "report": "Means over 126 cells, each ± its standard error. Learned potentials melted, quenched and relaxed them, and r²SCAN relaxed their middles further.\nLeft out: 1 because the gap was under 0.2 eV; 1 because an atom of the melt reached an outer face.\nThreshold shift from the blank: −0.70 ± 0.07 V. Single cells scatter by 0.80 V, with quartiles of −1.28, −0.69 and −0.12 V.\nThat is a dipole of −0.26 ± 0.03 D for each added cation, counted positive where the hafnia's side is positive.\nFrom the stack with no layer, the shift would be −0.44 ± 0.07 V. The check against measurements didn't settle which zero is better.\nFormal ionic charges on the same atoms, with no electronic screening, would give −3.63 ± 0.38 V from the blank.\nIn 4 of the cells, HSE06 at fixed atoms moves the shift by −0.05 ± 0.02 V. That isn't included.\nNo measured shift was compared for Pb.\nNo measured shift was compared for Sm.\nPb: effective coordination number 3.4, with Pb–O bonds of 2.35 Å. Of its oxygens, 43% also bind Si and 60% Hf. Its depths have a standard deviation of 2.2 Å.\nSm: effective coordination number 5.4, with Sm–O bonds of 2.32 Å. Of its oxygens, 36% also bind Si and 64% Hf. Its depths have a standard deviation of 1.8 Å.\nAgainst the stack with no layer, Si–O–Si bridges change by −0.8 ± 0.2 a cell, and oxygens on just one Si by +1.7 ± 0.4. Against the blank, whose HfO₂ itself opens about two bridges, they change by +1.2 ± 0.2 and −2.4 ± 0.4.\nThickness added to the stack with no layer: +3.06 ± 0.03 Å. The melt was held 3.02 Å taller, by an assumed 41.7 Å³ for each added cation with its oxygen, so this thickness mostly repeats an input.\nGap of the whole slab: 4.02 ± 0.04 eV, against 5.09 in the blank. It is r²SCAN's mean of 3.29 eV, plus the 0.74 eV that HSE06 adds in 4 of the cells.\nIn r²SCAN the highest filled state lies 81% on O, 15% on Pb, with 17% in the two unmelted outer layers. In r²SCAN the lowest empty state lies 49% on Pb, 40% on O, 7% on Hf, with 8% in the two unmelted outer layers. A state's shares are as our DFT code divides it among the atoms, and another division would give other shares.\nEnergy to take in a cation from PbO (space group 129, relaxed in r²SCAN in VASP) and Sm₂O₃ (space group 206, relaxed in r²SCAN in VASP): −0.39 ± 0.03 eV. It includes what the fast quench leaves in the glass.\nThe learned potential is poor for open 4f shells, so it melted Y in place of Sm, and only the DFT relaxation tells the two apart. There Sm is trivalent, with its 4f electrons held in the core, so their levels are left out of the gap.\nr²SCAN's root mean square force on the melted atoms was 0.35 eV/Å before it relaxed them. The largest force left in a cell has a median of 0.10 eV/Å, and is at most 2.21.", "notes_on_the_results": {"known_limit": "Where our DFT code holds a lanthanide's 4f shell in the core, it uses pslibrary's PAW files with an added f projector. That projector was set by agreement with VASP, so a repeat in VASP isn't wholly independent. "}, "run_times": ["melt and quench of 2 cells with the learned potential PET-MAD, 64 runs (161 atoms): 2,015 to 6,331 s each on 4 vCPUs (AMD EPYC, Intel Xeon).", "r²SCAN relaxation in our DFT code, 127 runs (161 atoms): 126 to 974 s each on 16 vCPUs (AMD EPYC, Intel Xeon).", "HSE06 single point in our DFT code, 4 runs (161 atoms): 677 to 1,255 s each on 16 vCPUs (AMD EPYC, Intel Xeon)."]}